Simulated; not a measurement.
{"formula": "TiTaMnCo", "space_group": "P4mm", "property": "orbital make-up of the electronic states", "method": {"name": "r²SCAN, with Löwdin's projections of the states", "program": "our DFT code", "known_error": "In our tests on 61 crystals, our DFT code and VASP agreed within 0.05 eV on a centre and 1 point on a share nine times in ten, but another choice of orbitals often changes a share by 10 to 60% of itself, and typically moves a centre by 0.1 eV, or by 0.3 for an early metal's d and 0.7 for a metal's p."}, "notes": ["Our DFT code projects the states on free atoms' orbitals, made orthogonal by Löwdin's method, and our own script averages over energy, so counts and shares are approximate.", "A shell's centre is the mean energy of the middle 80% of its filled states, over all its element's atoms, and its marks are the means around their 10% and 90% points. Its count includes its share of the bonds, so a formally empty shell has one too.", "Energies are from the Fermi level, and states are counted down to −12 eV, or −17 for Ti 3d and Ta 5d. A shell may have gaps between its marks, so its centre is a mean and needn't be a level. Weight in a distant band can pull a mark far out, and the centre too.", "Densities of states are of both spins, and are converged to about 5%, except beside narrow peaks and in dips. Those at the Fermi level are averaged over about 0.1 eV, so beside a steep edge they take in its tail.", "The rest of the states lies in shells that aren't named, such as most elements' outer s, or in no orbital, as between the atoms. Most metals' empty p shells aren't projected on, so their neighbours' counts and shares take in part of that weight.", "These states are calculated without spin–orbit coupling, which would split Ta 5d.", "The remaining notes are on the crystal's structure and ground state.", "r²SCAN puts the magnetic metals Cr, Fe and Co too low in energy beside many of their compounds, so one that has been made can seem unstable, most of all where that element is among its competing phases.", "r²SCAN can give a metal moments that are too large, or that the real one lacks, and can choose the wrong order."], "values": {"filled_shells": {"Ti 3d": {"electrons_per_atom": 2.9, "centre_eV": -2.1, "lower_mark_eV": -4.0, "upper_mark_eV": -0.6}, "Ta 5d": {"electrons_per_atom": 4.1, "centre_eV": -2.92, "lower_mark_eV": -4.7, "upper_mark_eV": -1.0}, "Mn 3d": {"electrons_per_atom": 6.0, "centre_eV": -1.78, "lower_mark_eV": -3.4, "upper_mark_eV": -0.8}, "Co 3d": {"electrons_per_atom": 7.8, "centre_eV": -2.61, "lower_mark_eV": -4.1, "upper_mark_eV": -1.3}}, "states_at_the_fermi_level_per_eV_per_atom": 0.6, "mean_states_per_eV_per_atom_in_ranges_from_the_fermi_level": {"−1.5 to 0 eV": 0.97, "−0.3 to 0 eV": 0.49, "0 to 0.3 eV": 0.61, "0 to 1.5 eV": 1.0}, "shares_at_the_fermi_level_percent": {"Ti 3d": 27, "Ta 5d": 24, "Mn 3d": 17, "Co 3d": 13, "the rest": 19}, "states_at_the_fermi_level_per_eV_per_atom_of_its_element": {"Ti 3d": 0.64, "Ta 5d": 0.58, "Mn 3d": 0.41, "Co 3d": 0.32}}, "structure": {"cell": {"a": 3.027, "c": 5.986}, "sites": [["Ti", "1a", 0, 0, 0], ["Ta", "1a", 0, 0, 0.4903], ["Mn", "1b", 0.5, 0.5, 0.2445], ["Co", "1b", 0.5, 0.5, 0.7495]], "relaxed_in": "r²SCAN", "starting_structure": "a calculated one from the Alexandria database"}, "ground_state": {"method": "r²SCAN", "program": "our DFT code", "energy_above_hull_meV_per_atom": 45, "magnetic_order": "ferromagnetic"}, "notes_on_the_results": {"notes": ["Within 1.5 eV of the Fermi level the density of states, per eV and atom and averaged over about 0.1 eV, is highest (2.39) at +1.35 eV. Within 1.5 eV of the Fermi level it is lowest (0.33) at +0.65 eV."]}, "run_times": {"this_property": ["Our DFT code, r²SCAN single point with density of states (4 atoms, 864 k-points, 5,324-point k-mesh for the density of states, spin-polarised): 98 s on 4 vCPUs (AMD EPYC)."]}}